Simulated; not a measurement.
{"formula": "La2Ru2Sn2N", "space_group": "C2/m", "property": "Mössbauer parameters", "of": {"nucleus": "119Sn"}, "method": {"name": "r²SCAN", "program": "dft", "known_error": "In our tests its isomer shifts missed 27 measured ones by 0.12 mm/s on average, and its splittings were typically a quarter off, and too large for tin(II)."}, "notes": ["The parameters are for atoms at rest. Velocities are for the γ ray of 23.87 keV. The splitting has the sign of eQVzz, for the excited level's tabulated quadrupole moment Q of −132 mb (Stone, IAEA, INDC(NDS)-0833, 2021).", "The isomer shift is against CaSnO₃ or SnO₂, from the density at the nucleus by a straight line that is fitted to the measured shifts of 27 sites. How well it ranks similar crystals hasn't been tested.", "Spin–orbit coupling is left out, which can move the gradients at and beside Sn. In our tests it moved some heavy elements' by next to nothing, and Bi's in Bi₂Se₃ by over half."], "values": {"sites": {"Sn": {"isomer_shift_mm_per_s": 1.82, "quadrupole_splitting_mm_per_s": -1.15, "Vzz_1e21_V_per_m2": 13.8, "asymmetry": 0.23, "Vzz_axis": "at 57° to its shortest bond (to Ru)"}}}, "structure": {"cell": {"a": 11.909, "b": 4.26, "c": 7.614, "beta": 127.8}, "sites": [["La", "4i", 0.4505, 0, 0.7279], ["Ru", "4i", 0.1791, 0, 0.0651], ["Sn", "4i", 0.1657, 0, 0.702], ["N", "2a", 0, 0, 0]], "relaxed_in": "r²SCAN", "starting_structure": "a calculated one from the Alexandria database"}, "ground_state": {"method": "r²SCAN", "program": "dft", "energy_above_hull_meV_per_atom": 74, "magnetic_order": "none"}, "notes_on_the_results": {"notes": ["By Löwdin's projections, Sn's valence shell holds 1.36 s and 2.87 p electrons, of which the p orbital along the axis of Vzz holds 0.86 electrons, and the two across it 1.01 each on average. These counts move charge from anions to cations, so they compare only between sites with like neighbours, and to about 0.03 electron. In our tests an imbalance of under 0.2 electron followed the gradient poorly. In a few test crystals an s electron was worth about +3.6 mm/s of shift, and a p electron −0.4."]}, "run_times": {"this_property": ["r²SCAN single point with electric field gradients, 2 runs (7 atoms): 16 s (1,215 k-points) and 28 s (2,688 k-points) on 16 vCPUs (AMD EPYC).", "r²SCAN single point (7 atoms, 576 k-points): 44 s on 4 vCPUs (AMD EPYC).", "Together these used 15 vCPU-minutes."]}}